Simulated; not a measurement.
{"reaction": "TiBr(OMe)3 → TiBr(OMe)2 + OMe", "what": "Loss of OMe from bromotrimethoxotitanium as a radical, in the gas", "ligands": {"OMe": "methoxo"}, "about": "Each species is calculated as one uncharged molecule in vacuum, in its lowest form found, whatever its form in a real solid, liquid or vapour. Molecules are chosen to fill series, and some have never been made.", "series": ["Loss of OMe from MBr(OMe)3 as a radical, in the gas", "Loss of X from TiBrX3 as a radical, in the gas", "Loss of OMe from Ti(OMe)3Z as a radical, in the gas"], "method": {"program": "The DFT code, in Gaussian basis sets, with all electrons and scalar relativity (X2C).", "structures": "Shapes, conformers and spins were searched with the learned potential OrbMol-v2. The lowest few of each spin were then relaxed in PBE0-D3(BJ), which also gave the harmonic vibrations. That used x2c-TZVPPall on C and H, and the energies' basis on other atoms.", "energies": "Single points on those structures, each with a search for lower electronic states, in x2c-TZVPPall (quadruple zeta from K on) with added diffuse functions, and with no counterpoise correction. Open shells are unrestricted, and so is a singlet where that lowers it. Each species has the spin that is lowest in ωB97M-V, which is the main method. ωB97M(2) is a double hybrid. Its second-order term can fail badly for a partly filled d shell, above all in the first row.", "CCSD(T)": "On restricted Hartree–Fock orbitals, in x2c-TZVPPall, plus MP2's change on going to x2c-QZVPPall with added diffuse functions. Hf to Hg instead have cc-pwCVTZ-PP and cc-pwCVQZ-PP, with core potentials. The valence is correlated, with any shells just under it, and the rest is frozen. It isn't extrapolated to a complete basis.", "thermal_terms": "An ideal gas at 1 bar, of rigid rotors with PBE0-D3(BJ)'s unscaled harmonic vibrations. The entropy of modes under about 100 cm⁻¹ is damped by Grimme's formula. Only one conformer counts, so entropies and free energies of floppy molecules are rough. All the methods share these terms, and the spin–orbit shift.", "charges_and_bond_orders": "Intrinsic charges and spin populations come from the DFT code's own form of intrinsic atomic orbitals, and bond orders are Wiberg–Mayer indices in similar orbitals.", "spin_orbit_coupling": "Only degenerate radicals' first-order lowering is counted, from their PBE0 orbitals, or for a free atom from the DFT code's built-in PBE atom."}, "check_against_measurements": "This reaction counts as unchecked, as the check had too few cases like it. On 30 measured transition metals' bond enthalpies (nearly all to F, Cl or methyl, and none of them to Zr or Hf), ωB97M-V is off by a mean of 18 kJ/mol (4.8%), and passes the marks that were set beforehand.", "check_of_the_search": "Of 139 random reactions that were searched again, with 2.5 times the effort and other random starts, 0 of 263 species and 2 of 32 saddles came out over 4 kJ/mol lower. The largest fall in a barrier was 41 kJ/mol (13%). The reaction enthalpies moved by a mean of 0.1 kJ/mol (0.04%). That leaves out 1 whose repeat hadn't ended.", "doubts": ["Some of these results are doubtful; see the notes after them."], "products_less_reactants": {"enthalpy_at_298_K_kJ_per_mol": {"ωB97M-V": 369.0, "PBE0-D3(BJ)": 371.5, "r²SCAN-D4": 395.9, "ωB97M(2)": 394.9, "CCSD(T)": 401.3}, "agreement": "The 5 values agree on its sign. They span 32 kJ/mol, or 9% of ωB97M-V's.", "its_parts_kJ_per_mol": {"ωB97M-V electronic energy": 383.6, "spin–orbit shift": -0.8, "PBE0-D3(BJ) zero-point energy": -15.6, "heating to 298 K": 1.8}, "PBE0-D3(BJ)_entropy_at_298_K_J_per_mol_K": 179, "ωB97M-V_Gibbs_energy_at_1_bar_kJ_per_mol": {"298 K": 316, "500 K": 277, "700 K": 238}, "D3(BJ)_dispersion's_part_of_PBE0's_value_kJ_per_mol": 10.2}, "the_broken_bond_in_PBE0-D3(BJ)": {"ligand": "OMe", "distances_Å": {"Ti–O": 1.767}, "bond_order": 1.05, "relaxed_force_constant_N_per_m": 384, "ligand's_intrinsic_charge_e": -0.32, "ligand's_Bader_charge_e": -0.54, "electronic_energy_to_part_the_unrelaxed_fragments_kJ_per_mol": 440, "their_relaxation_afterwards_kJ_per_mol": {"the rest": -49, "the ligand": -5}}, "ceilings_on_the_rate": {"method": "A rough ceiling, as no path was searched: the equilibrium constant, times the rate at which the two products would rejoin if every collision of hard spheres 5 Å across did so, and at most kT/h. A barrier to rejoining, a change of spin or the need to line up makes the real rate lower, perhaps by powers of ten. It's the forward rate alone, in the high-pressure limit, so a small molecule at a reactor's pressure can be far slower, and a surface far faster. The rates aren't checked against measurements, and an error of 10 kJ/mol changes one 8-fold at 300 °C. The methods share their entropies, whose error can be tenfold too, and isn't in the spread.", "200 °C": {"log10_of_the_rate_per_s": {"ωB97M-V": -21.3, "PBE0-D3(BJ)": -21.6, "r²SCAN-D4": -24.3, "ωB97M(2)": -24.1, "CCSD(T)": -24.8}, "spread_across_methods_in_powers_of_ten": 3.6, "in_ωB97M-V": {"set_by": "the products' parting", "ΔH_kJ_per_mol": 368, "log10_of_the_prefactor_of_exp(−ΔH/RT)_per_s": 19.3}}, "300 °C": {"log10_of_the_rate_per_s": {"ωB97M-V": -14.1, "PBE0-D3(BJ)": -14.4, "r²SCAN-D4": -16.6, "ωB97M(2)": -16.5, "CCSD(T)": -17.1}, "spread_across_methods_in_powers_of_ten": 2.9, "in_ωB97M-V": {"set_by": "the products' parting", "ΔH_kJ_per_mol": 367, "log10_of_the_prefactor_of_exp(−ΔH/RT)_per_s": 19.3}}, "400 °C": {"log10_of_the_rate_per_s": {"ωB97M-V": -9.1, "PBE0-D3(BJ)": -9.3, "r²SCAN-D4": -11.2, "ωB97M(2)": -11.1, "CCSD(T)": -11.6}, "spread_across_methods_in_powers_of_ten": 2.5, "in_ωB97M-V": {"set_by": "the products' parting", "ΔH_kJ_per_mol": 366, "log10_of_the_prefactor_of_exp(−ΔH/RT)_per_s": 19.3}}}, "species": [{"species": "TiBr(OMe)3", "name": "bromotrimethoxotitanium", "formula": "C3H9BrO3Ti", "spin": "singlet", "starts_relaxed": {"by the learned potential": 32, "by DFT, until clearly higher": 2}, "in_PBE0-D3(BJ)": {"bonds_to_the_centre": [{"ligand": "Br", "count": 1, "distances_Å": {"Ti–Br": 2.396}, "bond_order": 0.85, "relaxed_force_constant_N_per_m": 176, "ligand's_intrinsic_charge_e": -0.46}, {"ligand": "OMe", "count": 3, "distances_Å": {"Ti–O": 1.766}, "bond_order": 1.05, "relaxed_force_constant_N_per_m": 385, "ligand's_intrinsic_charge_e": -0.31}], "angles_degrees": {"Br–Ti–O": [109], "O–Ti–O": [110]}, "centre's_charge_e": {"intrinsic": 1.4, "Bader": 2.23}, "dipole_moment_D": 4.06, "highest_filled_level_eV": -7.65, "orbital_gap_eV": 6.36, "zero_point_energy_kJ_per_mol": 331.6, "entropy_at_298_K_J_per_mol_K": 491, "strongest_harmonic_infrared_bands_[cm⁻¹,km/mol]": [[655, 287], [1171, 285], [1192, 964], [1227, 195], [3020, 240]], "atoms_Å": "Ti 0.000 0.000 0.000; Br 1.479 1.537 -1.092; C -2.655 -0.234 -1.485; O -1.327 -0.399 -1.095; H -2.701 0.381 -2.387; H -3.237 0.253 -0.697; H -3.101 -1.208 -1.703; C 1.212 -2.796 0.162; O 0.894 -1.464 0.421; H 2.211 -2.860 -0.277; H 0.493 -3.242 -0.532; H 1.203 -3.367 1.094; C -0.623 0.888 2.850; O -0.636 0.758 1.463; H -0.146 1.831 3.129; H -0.072 0.065 3.316; H -1.647 0.888 3.232"}}, {"species": "TiBr(OMe)2", "name": "bromodimethoxotitanium", "formula": "C2H6BrO2Ti", "spin": "doublet", "⟨S²⟩_in_ωB97M-V": 0.752, "starts_relaxed": {"by the learned potential": 32, "by DFT, until clearly higher": 1}, "in_PBE0-D3(BJ)": {"bonds_to_the_centre": [{"ligand": "Br", "count": 1, "distances_Å": {"Ti–Br": 2.396}, "bond_order": 0.83, "relaxed_force_constant_N_per_m": 174, "ligand's_intrinsic_charge_e": -0.5}, {"ligand": "OMe", "count": 2, "distances_Å": {"Ti–O": 1.77}, "bond_order": 1.03, "relaxed_force_constant_N_per_m": 435, "ligand's_intrinsic_charge_e": -0.36}], "angles_degrees": {"Br–Ti–O": [120], "O–Ti–O": [120]}, "centre's_charge_e": {"intrinsic": 1.22, "Bader": 1.86}, "centre's_intrinsic_spin_population": 1.08, "dipole_moment_D": 3.79, "highest_filled_level_eV": -6.08, "orbital_gap_eV": 4.53, "zero_point_energy_kJ_per_mol": 220.5, "entropy_at_298_K_J_per_mol_K": 437, "strongest_harmonic_infrared_bands_[cm⁻¹,km/mol]": [[632, 126], [1218, 772], [1244, 279], [3020, 176], [3094, 104]], "atoms_Å": "Ti 0.000 0.000 0.000; Br -1.230 -1.909 0.767; C 0.919 0.279 -3.008; O 0.494 0.108 -1.696; H 1.822 -0.309 -3.192; H 0.142 -0.051 -3.703; H 1.142 1.331 -3.207; C 0.752 2.341 1.982; O 0.407 1.293 1.137; H 0.103 2.347 2.862; H 0.650 3.299 1.465; H 1.788 2.234 2.314"}}, {"species": "OMe", "name": "methoxyl radical", "formula": "CH3O", "smiles": "C[O]", "spin": "doublet", "⟨S²⟩_in_ωB97M-V": 0.754}], "notes_on_the_results": {"doubts": ["ωB97M-V's reaction energy is 32 kJ/mol below CCSD(T)'s 416 (both electronic), so the main value is unsure."]}, "run_times": ["search over shapes, conformers and spins, with the learned potential OrbMol-v2, 3 runs (5 to 17 atoms): 16 to 95 s each on 4 vCPUs (AMD EPYC).", "PBE0-D3(BJ) relaxations and vibrations, in the DFT code, 2 runs (12 to 17 atoms): 280 to 335 s each on 8 vCPUs (AMD EPYC).", "single points in four functionals, with PBE0's charges and bond orders, in the DFT code, 2 runs (12 to 17 atoms): 124 to 167 s each on 8 vCPUs (AMD EPYC).", "PBE0-D3(BJ) relaxations and vibrations, in the DFT code (5 atoms): 26 s on 4 vCPUs (AMD EPYC).", "single points in four functionals, with PBE0's charges and bond orders, in the DFT code (5 atoms): 17 s on 4 vCPUs (AMD EPYC).", "CCSD(T) in a triple-zeta basis, and MP2 in a quadruple-zeta one, in the DFT code, 2 runs (12 to 17 atoms): 657 to 1,040 s each on 16 vCPUs (AMD EPYC).", "CCSD(T) in a triple-zeta basis, and MP2 in a quadruple-zeta one, in the DFT code (5 atoms): 16 s on 4 vCPUs (AMD EPYC).", "PBE0-D3(BJ) single points of the two unrelaxed fragments, in the DFT code (12 atoms): 28 s on 4 vCPUs (AMD EPYC)."]}